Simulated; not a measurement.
{"formula": "KNaV4O9·2H2O", "space_group": "C2/c", "property": "effective masses", "method": {"name": "r²SCAN+U without spin–orbit coupling or phonons, as the bare bands' conductivity masses, averaged over each edge's carriers at 300 K", "program": "The DFT code and BoltzTraP2 26.3.1"}, "notes": ["A carrier's mass is the harmonic mean over directions.", "The distance to the next band is the least at one k-point, among the states within 0.1 eV of the edge.", "The moments are held in their order, which a real crystal may have lost at 300 K. Another order, even of nearly the same energy, can halve or double a heavy mass.", "Values are capped at 50 mₑ. A heavier mass is only rough, and the interpolation's noise can make it far too light.", "These masses can depend strongly on the U, and with the same U two codes differed by a quarter in one of our tests. Real carriers in such a crystal may hop as small polarons, which are left out.", "Coordinates of k are in the reciprocal axes of the conventional cell.", "The remaining notes are on the crystal's structure and ground state.", "r²SCAN+U can choose the wrong magnetic order, or give one to a crystal that really has none.", "A U can give moments to a compound with one d electron that really has none, as it does the metal SrVO₃, and VO₂, whose ions really pair."], "caution": "Some of these results are doubtful; see the notes after them.", "values": {"electron_mass_mₑ": 23, "electron_masses_by_direction_mₑ": {"at 6° from the normal to the bc plane": 9.5, "at 6° from c": "over 50", "along b": "over 50"}, "electron_density_of_states_mass_mₑ": 10, "effective_density_of_conduction_states_at_300_K_per_cm3": 8.2e+20, "conduction_bottom_at": "Γ", "distance_to_the_next_conduction_band_of_its_spin_eV": 0.14, "hole_mass_mₑ": 12, "hole_masses_by_direction_mₑ": {"along c": 4.2, "normal to the bc plane": "over 50", "along b": "over 50"}, "hole_density_of_states_mass_mₑ": 13, "effective_density_of_valence_states_at_300_K_per_cm3": 1.2e+21, "valence_top_at": "zone-boundary point k = (0, 1, 0)", "distance_to_the_next_valence_band_of_its_spin_eV": 0.01}, "structure": {"cell": {"a": 8.266, "b": 15.51, "c": 8.346, "beta": 90.37}, "sites": [["K", "4e", 0, 0.0117, 0.25], ["Na", "4e", 0, 0.3475, 0.25], ["V", "8f", 0.0976, 0.7965, 0.0378], ["V", "8f", 0.2069, 0.2916, 0.844], ["O", "4e", 0, 0.7572, 0.25], ["O", "8f", 0.0966, 0.1, 0.5214], ["O", "8f", 0.1052, 0.2515, 0.039], ["O", "8f", 0.1724, 0.4523, 0.1522], ["O", "8f", 0.2075, 0.3962, 0.8345], ["O", "8f", 0.2095, 0.2541, 0.3549], ["H", "8f", 0.1638, 0.4886, 0.6895], ["H", "8f", 0.1856, 0.4536, 0.0367]], "relaxed_in": "r²SCAN+U (U = 1 eV on V)", "starting_structure": "a measured one from the Crystallography Open Database"}, "ground_state": {"method": "r²SCAN+U", "program": "dft", "energy_above_hull_meV_per_atom": 13, "magnetic_order": "antiferromagnetic"}, "notes_on_the_results": {"notes": ["Electrons, whose edge lies at Γ: 9.51 mₑ at 6° from the normal to the bc plane, 71 at 6° from c and 92 along b, with a harmonic mean of 23.0. Their density-of-states mass, with all bands and valleys, is 10.2 mₑ. At the edge's own wavevector, the next band of its spin lies 0.22 eV higher. Among the states within 0.1 eV of the edge, that vertical distance falls to about 0.14 eV.", "The valence band comes within 0.02 eV of its top at Γ too.", "Holes, whose edge lies at the zone-boundary point k = (0, 1, 0): 4.24 mₑ along c, over 54 normal to the bc plane and over 54 along b, with a harmonic mean of 11.8. Their band comes within 0.02 eV of that edge at Γ, where the gap counts as direct. Their density-of-states mass, with all bands and valleys, is 13.2 mₑ. At the edge's own wavevector, the next band of its spin lies 0.07 eV lower. Among the states within 0.1 eV of the edge, that vertical distance falls to about 0.01 eV.", "The gap of these bands, 2.20 eV, is well under HSE06's, 3.81, but HSE06 can overstate the gaps of such compounds, so either may be the nearer."], "on_the_method": {"known_error": "We have no test on magnets or on bands as narrow as its electrons' and holes', whose masses depend strongly on the functional and the U, and whose real carriers often hop as small polarons."}}, "run_times": {"this_property": ["r²SCAN+U single point with band energies, 5 runs (42 atoms, 96 k-points, spin-polarised): from 2.0 min (bands at 38 k-points) to 7.2 min (bands at 320 k-points) on 16 vCPUs (AMD EPYC), summing to 24 min.", "BoltzTraP2, band interpolation and Boltzmann transport (42 atoms, 18 bands, 338 irreducible k-points): 5 s on 4 vCPUs (Intel Xeon).", "Together these used 6.3 vCPU-hours."]}}